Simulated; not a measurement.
{"formula": "Sc3Cu4Ga4", "space_group": "Immm", "property": "orbital make-up of the electronic states", "method": {"name": "r²SCAN, with Löwdin's projections of the states", "program": "our DFT code", "known_error": "In our tests on 61 crystals, our DFT code and VASP agreed within 0.05 eV on a centre and 1 point on a share nine times in ten, but another choice of orbitals often changes a share by 10 to 60% of itself, and typically moves a centre by 0.1 eV, or by 0.3 for an early metal's d and 0.7 for a metal's p."}, "notes": ["Our DFT code projects the states on free atoms' orbitals, made orthogonal by Löwdin's method, and our own script averages over energy, so counts and shares are approximate.", "A shell's centre is the mean energy of the middle 80% of its filled states, over all its element's atoms, and its marks are the means around their 10% and 90% points. Its count includes its share of the bonds, so a formally empty shell has one too.", "Energies are from the Fermi level, and states are counted down to −12 eV, or −17 for Sc 3d, Ga 4s and Ga 4p. A shell may have gaps between its marks, so its centre is a mean and needn't be a level. Weight in a distant band can pull a mark far out, and the centre too.", "Densities of states are of both spins, and are converged to about 5%, except beside narrow peaks and in dips. Those at the Fermi level are averaged over about 0.1 eV, so beside a steep edge they take in its tail.", "The rest of the states lies in shells that aren't named, such as most elements' outer s, or in no orbital, as between the atoms. Most metals' empty p shells aren't projected on, so their neighbours' counts and shares take in part of that weight.", "The d shell of Sc is wide enough to take in part of the neighbours' states, so its weight in the filled states and at the Fermi level can be too high."], "values": {"filled_shells": {"Sc 3d": {"electrons_per_atom": 1.8, "centre_eV": -1.71, "lower_mark_eV": -5.7, "upper_mark_eV": -0.2}, "Cu 3d": {"electrons_per_atom": 9.7, "centre_eV": -3.31, "lower_mark_eV": -4.2, "upper_mark_eV": -2.4}, "Ga 4s": {"electrons_per_atom": 1.3, "centre_eV": -6.63, "lower_mark_eV": -8.7, "upper_mark_eV": -2.2}, "Ga 4p": {"electrons_per_atom": 2.8, "centre_eV": -2.51, "lower_mark_eV": -5.9, "upper_mark_eV": -0.4}}, "states_at_the_fermi_level_per_eV_per_atom": 0.65, "mean_states_per_eV_per_atom_in_ranges_from_the_fermi_level": {"−1.5 to 0 eV": 0.58, "−0.3 to 0 eV": 0.63, "0 to 0.3 eV": 0.56, "0 to 1.5 eV": 0.41}, "shares_at_the_fermi_level_percent": {"Sc 3d": 43, "Ga 4p": 38, "Cu 3d": 10, "Ga 4s": 2, "the rest": 6}, "states_at_the_fermi_level_per_eV_per_atom_of_its_element": {"Sc 3d": 1.04, "Cu 3d": 0.19, "Ga 4s": 0.033, "Ga 4p": 0.68}}, "structure": {"cell": {"a": 4.049, "b": 6.615, "c": 13.163}, "sites": [["Sc", "2a", 0, 0, 0], ["Sc", "4j", 0.5, 0, 0.3758], ["Cu", "8l", 0, 0.3116, 0.3256], ["Ga", "4h", 0, 0.1904, 0.5], ["Ga", "4i", 0, 0, 0.2212]], "relaxed_in": "r²SCAN", "starting_structure": "a calculated one from the Alexandria database"}, "ground_state": {"method": "r²SCAN", "program": "our DFT code", "energy_above_hull_meV_per_atom": 38, "magnetic_order": "none"}, "notes_on_the_results": {"notes": ["Within 1.5 eV of the Fermi level the density of states, per eV and atom and averaged over about 0.1 eV, is highest (0.76) at −0.40 eV. Within 1.5 eV of the Fermi level it is lowest (0.22) at +0.95 eV."]}, "run_times": {"this_property": ["Our DFT code, r²SCAN single point with density of states (11 atoms, 9×9×9 k-mesh, 17×17×17 k-mesh for the density of states): 58 s on 16 vCPUs (AMD EPYC)."]}}